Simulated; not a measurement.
{"formula": "Cr2NiRu", "space_group": "I4/mmm", "property": "magnetic ground state among collinear orders", "method": {"name": "r²SCAN", "program": "dft", "known_error": "On metals of V to Ni other than oxides and halides in our tests, it told rightly whether a magnet has a net moment or is an antiferromagnet in 82 of 96, made strong magnets' net moments 14% too large on average, and gave moments to 13 of 22 that have no magnetic order. Its competing phases and elements may have used any of our builds. Put on one zero, their energies agreed within 0.13 meV per atom in nine of ten, but about one magnetic run in fifty ended in another state."}, "notes": ["The moments are spins alone, and a site's is that within a sphere whose radius is about 0.4 of its atom's shortest bond.", "r²SCAN puts the magnetic metals Cr, Fe and Co too low in energy beside many of their compounds, so one that has been made can seem unstable, most of all where that element is among its competing phases.", "Plain r²SCAN's moments in the antiferromagnetic metals that we tested were about right where the measured ones are large, but 1 to 2 μB too high where those are about 2 μB or less. Plain r²SCAN also gives moments, small or large, to many metals that have no magnetic order.", "r²SCAN's large moments on Cr made several metals' volumes over 5% too large in our tests."], "caution": "Some of these results are doubtful; see the notes after them.", "structure": {"cell": {"a": 3.716, "c": 7.218}, "sites": [["Cr", "4d", 0, 0.5, 0.25], ["Ni", "2a", 0, 0, 0], ["Ru", "2b", 0, 0, 0.5]], "relaxed_in": "r²SCAN", "starting_structure": "a calculated one from the Alexandria database"}, "values": {"magnetic_order": "antiferromagnetic", "kind_of_order_is_decided_in_this_method": true, "net_moment_μB_per_formula_unit": 0.0, "site_moments_μB": {"Cr": [2.52, -2.52]}, "list_of_orders": [{"order": "the ground state's order (spins opposed in all of the Cr–Cr pairs at 2.63 Å and none at 3.61 Å)", "energy_meV_per_magnetic_atom": -310}, {"order": "spins opposed in all of the Cr–Cr pairs at 2.63 Å and all at 3.61 Å", "energy_meV_per_magnetic_atom": -200}, {"order": "spins opposed in half of the Cr–Cr pairs at 2.63 Å and all at 3.61 Å", "energy_meV_per_magnetic_atom": -186}, {"order": "spins opposed in half of the Cr–Cr pairs at 2.63 Å and none at 3.61 Å (1.8 μB on Cr)", "energy_meV_per_magnetic_atom": -83}, {"order": "parallel spins on Cr with Ru opposed", "energy_meV_per_magnetic_atom": 0}]}, "ground_state": {"method": "r²SCAN", "program": "dft", "energy_above_hull_meV_per_atom": 83}, "notes_on_the_results": {"notes": ["By their coarse meshes of k-points, the list's energies can be several meV off.", "Spins are opposed in all of the Cr–Cr pairs at 2.63 Å and in none at 3.61 Å. The spins form alternating (100) layers, 1.9 Å apart.", "This is the lowest state found from 21 collinear starts. The list's distances and energies, per Cr, are from rougher runs with fewer k-points, on one structure close to the final one. With the two compared states relaxed and with the full k-points, this state lies 158 meV per Cr below parallel spins. The list leaves out further states, from +3.7 up."]}}